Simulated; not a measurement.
{"formula": "Ba3Pt2Sb4", "space_group": "C2/m", "property": "optical response and colour of a metal", "method": {"name": "r²SCAN+rVV10", "program": "dft", "known_error": "In our tests on 21 metals, its reflectance near 633 nm missed the measured one by 4 percentage points in the median, but by 19 to 28 in copper, TiN and AuAl₂, and in an earlier test by 38 in VN."}, "notes": ["The spectrum is that of independent particles, without local fields or spin–orbit coupling. The free electrons' damping isn't calculated, but taken as 0.1 eV. The transitions between bands are smeared by 0.1 eV, and their lifetimes, which would smooth peaks and dips, are left out.", "A reflectance is a flat surface's at normal incidence, and the colour is that of its mirror reflection in daylight. They and ε are means over polarisations. The film is free-standing and has that mean ε, and the sunlight is AM1.5G. The sphere is far smaller than the wavelength, and a value for a range is a mean over photon energy.", "The lowest plasmon is taken as the first energy at which ε₁ rises through zero with an ε₂ under 2, or under 5 if that zero is sharp. The strongest peak of energy loss can lie far higher. Over 8 eV ε₁ often grazes zero, so the plasmon can be many eV wide, and another zero could have counted. Its energy hasn't been tested against measurement."], "caution": "The crystal's structure or ground state is in some doubt; see the notes after the results.", "structure": {"cell": {"a": 12.621, "b": 4.75, "c": 9.401, "beta": 97.23}, "sites": [["Ba", "2a", 0, 0, 0], ["Ba", "4i", 0.3357, 0, 0.3398], ["Pt", "4i", 0.3835, 0, 0.7019], ["Sb", "4i", 0.0524, 0, 0.3684], ["Sb", "4i", 0.2945, 0, 0.9361]], "relaxed_in": "r²SCAN+rVV10", "starting_structure": "a calculated one from the Alexandria database"}, "values": {"unscreened_plasma_energy_of_free_electrons_eV": 1.87, "least_unscreened_plasma_energy_over_polarisations_eV": 1.29, "polarisation_of_plasmon_and_onset": "in the direction in which the crystal conducts best", "lowest_plasmon_eV": 11.45, "interband_onset_eV": null, "reflectance_percent": {"450 nm": 42, "550 nm": 41, "633 nm": 42, "650 nm": 43}, "permittivity_at_633_nm": {"ε1": 3.6, "ε2": 15}, "interband_ε2": {"0.5 eV": 14, "0.75 eV": 7.3, "1 eV": 9.8, "1.25 eV": 19, "1.5 eV": 20, "2 eV": 14, "3 eV": 9.4, "5 eV": 6.8}, "colour_CIELAB": {"L*": 70, "a*": 0, "b*": 0, "C*": 1}, "sunlight_absorbed_by_an_opaque_piece_percent": 57, "daylight_through_a_10_nm_film_percent": 33, "width_of_hyperbolic_range_eV": 0.0, "absorption_of_a_small_sphere_in_water_um2_per_um3": {"400 to 700 nm": 14, "700 to 1350 nm": 4.3}, "mean_interband_ε2_from_800_to_2500_nm": 13}, "ground_state": {"method": "r²SCAN+rVV10", "program": "dft", "energy_above_hull_meV_per_atom": 23, "magnetic_order": "none"}, "notes_on_the_results": {"notes": ["The free electrons' plasma energy is 1.87 eV (2.3 along b, 1.8 at 37° from c and 1.3 at 44° from a). The plasmon is given for light polarised in the direction in which the crystal conducts best. That polarisation's ε₁ first rises through zero at 0.67 eV, but with an ε₂ of 8.8 that is too damped to count as a plasmon. The lowest zero that is sharp, or has little loss, is the plasmon at 11.45 eV.", "Up to 8 eV, the mean ε₂ of the transitions between bands has a local peak of 21 at 1.6 eV. For light polarised in the direction in which the crystal conducts best, the ε₂ of the transitions between bands is already over 1 at 0.3 eV, the lowest energy that is looked at, so no onset is given. A clear window, in which it stays under 1 just above the plasmon, is looked for only where the plasmon lies under 5 eV.", "At 633 nm, by axis, ε is 1.1 + 23i at 34° from c, 3.8 + 15i along b and 5.9 + 5.8i at 42° from a. Depending on the polarisation, the reflectance runs from 27 to 55%, a contrast of 29 points by the unrounded values.", "The absorption of a small sphere of it in water has no strong, clear peak between 0.5 and 5 eV, but rises to 58 μm² per μm³ by 5 eV. The sphere's plasmon needs ε₁ near −3.5 and a small ε₂.", "From 2.11 eV to 6.76 eV, ε₁ is negative for one polarisation and positive for another, and that is the widest of several such stretches. But to count as hyperbolic it has to be larger in size than ε₂ in both, and no such range is 0.05 eV wide. Within that stretch it comes nearest at 3.72 eV, where ε is −2.6 + 7.5i at 31° from c and 4.4 + 8.0i at 38° from a.", "The remaining notes are on the crystal's structure and ground state.", "Started from a learned potential's guess instead, DFT relaxes the crystal into another form, with space group C2/m and 31.20 Å³ per atom, which is 4 meV per atom lower."]}, "run_times": {"this_property": ["r²SCAN+rVV10 single point with independent-particle optics (9 atoms, 240 k-points, 165 bands, k·p interpolation between the k-points): 71 s on 16 vCPUs (AMD EPYC)."]}}